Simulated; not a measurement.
{"formula": "Ag2InGaTe4", "space_group": "I-4", "property": "point defect", "of": {"defect": "In on Ag's site", "site": ["Ag", "2a", 0, 0, 0]}, "method": {"name": "r²SCAN+rVV10 supercell at one k-point, searched from several starting structures in PBEsol, corrected for its size, and set against HSE06's band edges", "program": "VASP 6.6.1, with our DFT code for the band edges and the permittivity, and pydefect 0.10.1 for the correction", "known_error": "This sort of defect wasn't checked systematically, but donors' levels deeper than 0.1 eV were 0.4 eV from measured ones on average, and anion vacancies' 0.6 eV; formation energies were 0.5 eV off for Schottky and Frenkel pairs, nearly all in halides, and a like calculation of neutral oxygen vacancies was 0.8 eV off."}, "notes": ["Charges from +2 to −2 were calculated, in a supercell of 48 atoms whose images lie 11.9 Å apart. There, at one mean-value k-point, away from Γ, VASP relaxed 19 defect structures with PBEsol, and then, with r²SCAN+rVV10, the best at each charge that the defect held. A relaxation stops, often at its first step in the second functional, once it is predicted to gain under 4 meV more in the first or 8 meV in the second, and that gain is counted. One that runs out of steps may have up to 50 meV left. The size correction (after Kumagai and Oba) uses a static permittivity of 11.9 to 12.5 by axis. Of two sites it is on the one that is lowest at a charge of +2, by 0.03 eV in PBEsol. Its other charges were started only there, and on another site its levels may differ.", "The remaining notes are on the crystal's structure and ground state.", "r²SCAN+rVV10 puts Cu's and Ag's filled d levels too high, so such a compound's gap is typically 0.6 to 1.1 eV too narrow, and can close.", "With spin–orbit coupling a gap in r²SCAN+rVV10 is usually too narrow, so it needn't be nearer the real one than the gap without."], "caution": "Some of these results are doubtful; see the notes after them.", "structure": {"cell": {"a": 6.398, "c": 12.418}, "sites": [["Ag", "2a", 0, 0, 0], ["Ag", "2c", 0, 0.5, 0.25], ["In", "2b", 0, 0, 0.5], ["Ga", "2d", 0, 0.5, 0.75], ["Te", "8g", 0.2373, 0.2573, 0.8697]], "relaxed_in": "r²SCAN+rVV10", "starting_structure": "a calculated one from the Materials Project"}, "values": {"host_band_gap_eV": 1.13, "stable_charges": [2, 0], "transition_levels": [{"charges": "+2/0", "above_valence_band_eV": 0.81, "below_conduction_band_eV": 0.32}], "formation_energy_with_fermi_level_at_valence_band_top_eV": {"+2": -0.24, "+1": 0.69, "0": 1.38, "-1": 3.19, "-2": 4.45}, "formation_energy_with_fermi_level_in_mid_gap_eV": 0.89, "growth_for_these_energies": {"favours_the_defect": "most", "chemical_potentials_from_elements_at_0_K_eV": {"In": -0.56, "Ag": 0.0}, "in_equilibrium_with": ["solid AgGaTe₂ from the Materials Project", "solid AgInTe₂ from the Materials Project", "solid GaTe from the Materials Project"]}, "opposite_growth": {"chemical_potentials_from_elements_at_0_K_eV": {"In": -1.18, "Ag": -0.12}, "in_equilibrium_with": ["elemental Te", "solid AgInTe₂ from the Materials Project", "solid Ag₂Te from the Materials Project"], "adds_to_formation_energy_eV": 0.5}, "capture_of_a_carrier": {"charge_before": 0, "captures": "hole", "zero_phonon_line_eV": 0.69, "relaxation_energy_eV": 0.37, "mean_phonon_energy_meV": null, "huang_rhys_factor": null, "classical_barrier_to_nonradiative_capture_eV": null, "emission_peak_if_radiative_eV": null, "emission_width_at_300_K_eV": null}}, "ground_state": {"method": "r²SCAN+rVV10", "program": "our DFT code", "energy_above_hull_meV_per_atom": 2, "magnetic_order": "none"}, "notes_on_the_results": {"notes": ["Aligned by the mean electrostatic potential, HSE06's valence-band top lies 0.27 eV below r²SCAN+rVV10's, and its conduction-band bottom 0.20 eV above r²SCAN+rVV10's, whose gap is 0.67 eV with the supercell's settings. These values leave out spin–orbit coupling, which narrows the ground state's gap by 0.19 eV. Unless it is said below, a deep level stays put while those edges move, so its depth changes by that edge's shift.", "The level (+2/0) takes more than one electron at once (negative U), and there the charge +1 lies 0.12 eV higher.", "At a charge of +2, it has 4 Te at 2.81 Å, where Ag had 4 Te at 2.76 Å. At a charge of 0, it has 1 Ag at 2.95 Å, 4 Te at 2.97 to 3.51 Å, 1 In at 3.25 Å and 1 Ga at 3.25 Å, where Ag had 4 Te at 2.76 Å (of which 1 Te is now 4.36 Å away), and lies 2.0 Å off the site.", "At a charge of −2 it or the atoms near it can rearrange, but the best such structure that was found misses being stable by 0.80 eV where it comes nearest: it has 1 In at 2.98 Å, 5 Te at 3.00 to 3.63 Å, 1 Ag at 3.02 Å and 1 Ga at 3.47 Å, where Ag had 4 Te at 2.76 Å (of which 1 Te is now 4.42 Å away), and lies 2.0 Å off the site, and one Te atom has moved 1.1 Å off its site.", "These energies put the crystal 2 meV per atom above its competing phases of other formulas, which is within the functional's error, so it is taken as level with them, which narrows the chemical potentials' range or fixes them.", "At a charge of 0 the defect can capture a hole from the valence-band top, which frees 0.69 eV. The atoms then rearrange, by 23.7 amu^½ Å in mass-weighted distance, and give 0.37 eV to phonons, so the emission peaks at 0.32 eV. An atom moves by 1.5 Å or more, so that distance is too long if a like site lies nearer. By the forces that set off that motion, the phonons' mean energy is 9 meV, and so the Huang–Rhys factor is 42. That makes the band 0.14 eV wide at half its height in the cold, and 0.33 eV at 300 K. The two states' parabolas cross 0.07 eV up, which is the classical barrier to capture without light. Any error in HSE06's gap passes into these energies. This capture is at the level (+1/0), 0.69 eV above the valence-band top and 0.44 eV below the conduction-band bottom. That isn't among the levels above, since the state at a charge of +1 misses being stable by 0.12 eV where it comes nearest. In that state, with one unpaired electron, it has 4 Te at 2.93 Å, where Ag had 4 Te at 2.76 Å. One pair of parabolas doesn't describe so long a move, so the phonons' energy, the Huang–Rhys factor and the barrier can't be trusted. By these energies so much of what the capture frees goes to phonons that it would hardly give light, so its peak and width are only for information. In our tests in GaN, this method's emission peaks were 0.15 to 0.9 eV too low.", "At a charge of −2 at least one starting structure didn't settle, or rearranged the whole cell, and is left out.", "With the Fermi level less than 0.12 eV above the valence-band top its energy is below zero, so it would form until it had pushed the Fermi level back.", "At a charge of −1, where it isn't stable, the last carriers may be the band's own, which only so small a cell holds near the defect. At a charge of 0 it has moved so far that it is really an interstitial beside a vacancy. Only the nearest neighbours are listed, so longer bonds may be left out."]}, "run_times": {"this_property": ["Our DFT code, r²SCAN single point, 2 runs (8 atoms): 10 s (36 k-points) and 18 s (144 k-points) on 4 vCPUs (AMD EPYC).", "Our DFT code, r²SCAN single point with band energies, 3 runs (8 atoms): from 9 s (75 k-points, bands at 4 k-points) to 27 s (5×5×5 k-mesh, bands at 80 k-points) on 4 vCPUs (AMD EPYC), summing to 49 s.", "Our DFT code, HSE06 single point, 2 runs (8 atoms, 75 k-points): 35 to 38 s each on 16 vCPUs (AMD EPYC).", "Our DFT code, r²SCAN DFPT Γ-point phonons, permittivity and Born charges with their ground state (8 atoms, 144 k-points, further k-points of its own for the field's response): 1.9 min on 16 vCPUs (AMD EPYC).", "pydefect, finite-size charge corrections, 27 runs: 2 to 3 s each on 4 vCPUs (AMD EPYC), summing to 72 s.", "Its runs, timed or not, include those on the perfect crystal, and any on an element, but not those behind its hull of competing phases."]}}